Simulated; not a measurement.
{"formula": "Ni3S2", "space_group": "P-42_1m", "property": "band gap", "method": {"name": "HSE06, without phonons or spin–orbit coupling", "program": "dft", "known_error": "In our tests HSE06 left no gap in two magnets that are measured to have one of about 1 eV or more."}, "notes": ["The calculation keeps the crystal's symmetry, so it could miss a gap that needs orbitals or charges to order, or atoms to pair."], "caution": "Some of these results are doubtful; see the notes after them.", "values": {"band_gap_eV": 0.0, "sizes_of_the_largest_moments_within_atomic_spheres_μB": {"Ni": 0.9}}, "measured": ["Measured on Ni3S2 (R32): band gap 0 eV (a metal, no gap)."], "structure": {"cell": {"a": 5.998, "c": 3.707}, "sites": [["Ni", "2a", 0, 0, 0], ["Ni", "4e", 0.1445, 0.6445, 0.2509], ["S", "4e", 0.2837, 0.7837, 0.753]], "relaxed_in": "r²SCAN", "starting_structure": "a calculated one from the Open Quantum Materials Database"}, "ground_state": {"method": "r²SCAN", "program": "dft", "energy_above_hull_meV_per_atom": 40, "band_gap_eV": 0.0, "magnetic_order": "ferromagnetic", "kind_of_order_is_decided_in_this_method": false}, "notes_on_the_results": {"notes": ["Neither spin has a gap at the Fermi level in HSE06.", "The moments change markedly in HSE06: one on Ni is 0.90 μB, against 0.04 μB in r²SCAN.", "HSE06's run for the gap ends with other moments than the ground state's: the net moment per formula unit goes from 0.29 to 1.26 μB, the moment on one Ni goes from 0.04 to 0.90 μB and some moments are opposed to the others.", "The remaining notes are on the crystal's structure and ground state.", "The crystal lies 40 meV per atom above another structure of this formula, a measured one (COD 9000564) in space group R32.", "The magnetic order is undecided, since the lowest states are too close to rank with confidence. DFT often gives a metal weak moments that the real one lacks, so this one's may not be real."]}, "run_times": {"this_property": ["HSE06 single point with band energies (10 atoms, 128 k-points, bands at 3 k-points, spin-polarised): 2.5 min on 16 vCPUs (Intel Xeon).", "PBEsol+U single point (10 atoms, 16 k-points, spin-polarised): 7 s on 4 vCPUs (Intel Xeon).", "HSE06 single point (10 atoms, 128 k-points, spin-polarised): 3.6 min on 16 vCPUs (Intel Xeon).", "Together these used 98 vCPU-minutes."]}}